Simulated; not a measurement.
{"formula": "MnCoNi14", "space_group": "Amm2", "property": "relaxed structure and formation energy", "method": {"name": "r²SCAN", "program": "dft", "known_error": "On magnetic metals in our tests, it missed measured formation enthalpies by 0.08 eV per atom and volumes by 2% on average. Its competing phases and elements may have used any of our builds. Put on one zero, their energies agreed within 0.13 meV per atom in nine of ten, but about one magnetic run in fifty ended in another state."}, "notes": ["A learned potential took the relaxation's first steps, and DFT finished it. No distortion of lower symmetry was looked for, except any that an order of spins or orbitals brings, so the crystal may be unstable against one.", "The hull is built from a list of measured and predicted phases of these elements, in the same method. Most of those were relaxed by a learned potential and then loosely by DFT, which in a few left the potential's cell as it was.", "In our tests the cohesive energies of 22 transition metals missed by 0.4 eV per atom on average, and a compound carries its elements' errors in proportion.", "The states at the Fermi level are averaged over about 0.1 eV.", "A label such as Ni1 counts that element's sites, in the structure's order.", "Our list of phases has no other structure of this formula, so none was compared.", "r²SCAN puts the magnetic metals Cr, Fe and Co too low in energy beside many of their compounds, so one that has been made can seem unstable, most of all where that element is among its competing phases. In our tests, the formation energies of CoSb, Co₂P, Zr₂Co, HfCo₂, FeGe, FeSi and Cr₃Si lay about 0.1 to 0.2 eV per atom above measured ones, but those of Pt's alloys with Cr or Fe (CrPt₃, FePt, FePt₃ and Fe₃Pt) lay about as far below.", "r²SCAN can give a metal moments that are too large, or that the real one lacks, and can choose the wrong order."], "structure": {"cell": {"a": 8.098, "b": 4.942, "c": 8.563}, "sites": [["Mn", "2a", 0, 0, 0], ["Co", "2a", 0, 0, 0.4989], ["Ni", "2b", 0.5, 0, 0.1693], ["Ni", "2b", 0.5, 0, 0.6684], ["Ni", "4c", 0.2475, 0, 0.3364], ["Ni", "4c", 0.2522, 0, 0.8356], ["Ni", "4d", 0, 0.2494, 0.7495], ["Ni", "4e", 0.5, 0.2489, 0.4173], ["Ni", "8f", 0.2514, 0.2489, 0.5857]], "relaxed_in": "r²SCAN", "before_relaxation": {"source": "a calculated one from the Alexandria database", "space_group": "Amm2", "cell": {"a": 8.163, "b": 4.995, "c": 8.662}, "sites": [["Mn", "2a", 0, 0, 0], ["Co", "2a", 0, 0, 0.5], ["Ni", "2b", 0.5, 0, 0.1675], ["Ni", "2b", 0.5, 0, 0.6672], ["Ni", "4c", 0.2477, 0, 0.3346], ["Ni", "4c", 0.2513, 0, 0.8337], ["Ni", "4d", 0, 0.2497, 0.7503], ["Ni", "4e", 0.5, 0.2498, 0.4172], ["Ni", "8f", 0.2502, 0.2485, 0.5841]]}}, "values": {"formation_energy_eV_per_atom": -0.016, "energy_above_hull_meV_per_atom": 38, "cohesive_energy_eV_per_atom": 4.58, "band_gap_eV": 0.0, "states_at_fermi_level_per_eV_per_atom": 1.03, "unenhanced_sommerfeld_coefficient_mJ_per_K2_per_mol_of_atoms": 2.42, "density_g_per_cm3": 9.07, "volume_Å3_per_atom": 10.71, "magnetic_order": "ferromagnetic", "kind_of_order_is_decided_in_this_method": true, "net_moment_μB_per_formula_unit": 15.37, "dimensions_of_bonding": 3, "is_polar": true, "nearest_neighbours_Å": {"Co–Ni": 2.44, "Ni–Ni": 2.45, "Mn–Ni": 2.47}, "neighbours": {"Mn": "10 Ni (4 at 2.47, 2 at 2.48 and 4 at 2.49 Å) and 2 Co at 2.47 Å [anticuboctahedron]", "Co": "10 Ni (2 at 2.44, 4 at 2.47 and 4 at 2.49 Å) and 2 Mn at 2.47 Å [anticuboctahedron]", "Ni1, Ni2 and Ni6": "12 Ni at 2.45 to 2.50 Å [anticuboctahedron]", "Ni3": "1 Co at 2.44 Å and 11 Ni at 2.46 to 2.50 Å [cuboctahedron]", "Ni4": "11 Ni at 2.46 to 2.50 Å and 1 Mn at 2.48 Å [cuboctahedron]", "Ni5": "8 Ni (5 at 2.47, 1 at 2.48 and 2 at 2.50 Å), 2 Co at 2.47 Å and 2 Mn at 2.47 Å [anticuboctahedron]", "Ni7": "10 Ni (3 at 2.46, 3 at 2.47 and 4 at 2.48 Å), 1 Co at 2.49 Å and 1 Mn at 2.49 Å [cuboctahedron]"}, "lowest_mixture_of_other_formulas": [{"formula": "CoNi8", "space_group": "I4/mmm", "share_of_atoms": 0.562, "formation_energy_eV_per_atom": -0.007, "structure_is_from": "Alexandria"}, {"formula": "MnNi3", "space_group": "Pm-3m", "share_of_atoms": 0.25, "formation_energy_eV_per_atom": -0.203, "structure_is_from": "the Materials Project"}, {"formula": "Ni", "share_of_atoms": 0.188}], "energy_above_that_mixture_meV_per_atom": 38}, "notes_on_the_results": {"notes": ["The formation energy is relative to antiferromagnetic δ-Mn (lower in r²SCAN than its usual form), ferromagnetic fcc Co (lower in r²SCAN than its usual form) and ferromagnetic fcc Ni.", "The relaxed crystal is itself among the listed phases, one from Alexandria."]}, "run_times": {"relaxation_and_ground_state": ["The learned potential PET-OMat, first guess at the structure, which DFT may not use (16 atoms): 8 s on 4 vCPUs (AMD EPYC).", "r²SCAN single point (16 atoms, 75 k-points, spin-polarised): 54 s on 4 vCPUs (Intel Xeon).", "r²SCAN single point, 14 runs (spin-polarised): from 16 s (16 atoms, 320 k-points, light settings) to 14 min (32 atoms, 144 k-points, light settings) on 16 vCPUs, summing to 38 min.", "r²SCAN relaxation, 6 runs (spin-polarised): from 29 s (16 atoms, 256 k-points, 5 steps) to 5.9 min (64 atoms, 64 k-points, 5 steps) on 16 vCPUs, summing to 19 min.", "r²SCAN single point, 6 runs (32 atoms, spin-polarised, light settings): from 90 s (160 k-points) to 37 min (144 k-points) on 16 vCPUs, summing to 77 min.", "r²SCAN single point, with its SCF unconverged, 2 runs (32 atoms, spin-polarised, light settings): 4.5 min (144 k-points) and 5.0 min (160 k-points) on 16 vCPUs (AMD EPYC).", "r²SCAN single point with band energies (16 atoms, 1,296 k-points, bands at 233 k-points, spin-polarised): 2.3 min on 16 vCPUs (AMD EPYC).", "Together these used 39 vCPU-hours."]}}